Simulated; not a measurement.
{"formula": "C13H18N4O3S", "space_group": "P-1", "property": "relaxed structure and formation energy", "method": {"name": "r²SCAN+rVV10", "program": "dft", "known_error": "On molecular and organic crystals with hydrogen in our tests, none with a Hubbard U, it put 14 formation energies 0.1 eV per atom below their measured enthalpies, and made volumes 5% too small, on average. Its competing phases and elements may have used any of our builds. Put on one zero, their energies agreed within 0.13 meV per atom in nine of ten, but about one magnetic run in fifty ended in another state."}, "notes": ["The hull is built from a list of measured and predicted phases of these elements, in the same method. Most of those were relaxed by a learned potential and then loosely by DFT, which in a few left the potential's cell as it was.", "The formation energy leaves out zero-point energy, which matters with so much hydrogen, and in our tests those of compounds rich in N–H bonds lay 0.06 to 0.19 eV per atom below their measured enthalpies.", "The cohesive energy is relative to free atoms, and not to free molecules.", "An organic compound can lie far above the hull and still keep, since its bonds change only over high barriers.", "The groups are judged by their atoms' distances, and leave out bonds to metals.", "A label such as C1 counts that element's sites, in the structure's order.", "The formation energy is relative to graphite, H₂ molecules, O₂ molecules, N₂ molecules and orthorhombic S₈.", "Our list of phases has no other structure of this formula, so none was compared.", "In a crystal of molecules, the gap in r²SCAN+rVV10 was typically 35 to 45% narrower than by G₀W₀ in our tests."], "values": {"formation_energy_eV_per_atom": -0.221, "energy_above_hull_meV_per_atom": 192, "cohesive_energy_eV_per_atom": 4.66, "band_gap_eV": 2.63, "gap_is_direct": false, "least_direct_gap_eV": 2.64, "density_g_per_cm3": 1.45, "volume_Å3_per_atom": 9.1, "magnetic_order": "none", "covalent_groups_of_non_metals_per_formula_unit": {"C13H18N4O3S": 1}, "dimensions_of_bonding": 0, "is_polar": false, "nearest_neighbours_Å": {"H–N": 1.02, "C–H": 1.08, "C–O": 1.22, "C–N": 1.33, "C–C": 1.38, "C–S": 1.69}, "neighbours": {"C1": "1 O at 1.23 Å, 1 N at 1.38 Å and 1 C at 1.46 Å", "C2": "3 H at 1.09 Å and 1 C at 1.50 Å", "C3": "3 C (2 at 1.40 and 1 at 1.46 Å)", "C4": "2 H at 1.09 Å (109° apart), 1 O at 1.45 Å and 1 C at 1.50 Å (O–C–C 106°)", "C5, C6, C10 and C11": "1 H at 1.08 to 1.09 Å and 2 C at 1.38 to 1.42 Å (C–C–C 121 to 122°)", "C7 and C9": "3 H at 1.09 to 1.10 Å and 1 N at 1.45 Å", "C8": "2 N at 1.33 and 1.37 Å (116° apart) and 1 S at 1.69 Å", "C12": "1 N at 1.36 Å and 2 C at 1.42 Å", "C13": "2 O at 1.22 and 1.33 Å and 1 N at 1.38 Å", "H1 and H18": "1 N at 1.02 to 1.03 Å, facing 1 S at 2.30 to 2.47 Å (N–H···S 147 to 165°)", "H2, H3, H4, H5, H6, H7, H8, H9, H11, H12, H13, H14, H15, H16 and H17": "1 C at 1.08 to 1.10 Å", "H10": "1 N at 1.03 Å, facing 1 O at 1.91 Å (N–H···O 127°)", "O1 and O3": "1 C at 1.22 to 1.23 Å", "O2": "2 C at 1.33 and 1.45 Å (116° apart)", "N1 and N2": "1 H at 1.02 to 1.03 Å, 1 N at 1.38 Å and 1 C at 1.33 to 1.38 Å (N–N–C 114 to 122°)", "N3": "3 C (1 at 1.36 and 2 at 1.45 Å)", "N4": "1 H at 1.03 Å and 2 C at 1.37 and 1.38 Å (C–N–C 127°)", "S": "1 C at 1.69 Å"}, "lowest_mixture_of_other_formulas": [{"formula": "C", "share_of_atoms": 0.321}, {"formula": "(NH4)2S", "space_group": "Fm-3m", "share_of_atoms": 0.282, "formation_energy_eV_per_atom": -0.377, "structure_is_from": "OQMD"}, {"formula": "(NH4)2CO3·H2O", "space_group": "Pnma", "share_of_atoms": 0.218, "formation_energy_eV_per_atom": -0.855, "structure_is_from": "OQMD"}, {"formula": "NH3·H2O", "space_group": "Pbca", "share_of_atoms": 0.179, "formation_energy_eV_per_atom": -0.675}], "energy_above_that_mixture_meV_per_atom": 192}, "structure": {"cell": {"a": 7.754, "b": 8.027, "c": 12.025, "alpha": 81.36, "beta": 74.3, "gamma": 82.77}, "sites": [["C", "2i", 0.0252, 0.3897, 0.2103], ["C", "2i", 0.0378, 0.1496, 0.8594], ["C", "2i", 0.1364, 0.6961, 0.7732], ["C", "2i", 0.1948, 0.2141, 0.8855], ["C", "2i", 0.2093, 0.6874, 0.8689], ["C", "2i", 0.2206, 0.7899, 0.6688], ["C", "2i", 0.3125, 0.9717, 0.3631], ["C", "2i", 0.3211, 0.4843, 0.3672], ["C", "2i", 0.327, 0.0712, 0.1541], ["C", "2i", 0.3602, 0.7665, 0.8616], ["C", "2i", 0.3717, 0.87, 0.6601], ["C", "2i", 0.4475, 0.8596, 0.756], ["C", "2i", 0.4503, 0.3539, 0.7771], ["H", "2i", -0.0103, 0.4169, 0.386], ["H", "2i", 0.0388, 0.748, 0.1819], ["H", "2i", 0.0526, 0.9012, 0.0596], ["H", "2i", 0.0839, 0.0502, 0.8027], ["H", "2i", 0.1468, 0.6144, 0.95], ["H", "2i", 0.1544, 0.3083, 0.9466], ["H", "2i", 0.1658, 0.8035, 0.5935], ["H", "2i", 0.1873, 0.0431, 0.1855], ["H", "2i", 0.2035, 0.91, 0.3498], ["H", "2i", 0.2822, 0.5324, 0.2024], ["H", "2i", 0.2562, 0.0573, 0.4296], ["H", "2i", 0.2813, 0.1116, 0.9187], ["H", "2i", 0.3296, 0.1972, 0.1055], ["H", "2i", 0.4049, 0.8739, 0.3955], ["H", "2i", 0.399, 0.9786, 0.0955], ["H", "2i", 0.4116, 0.754, 0.9379], ["H", "2i", 0.432, 0.9423, 0.5786], ["H", "2i", 0.4523, 0.4391, 0.607], ["O", "2i", 0.1171, 0.4468, 0.1146], ["O", "2i", 0.2988, 0.2941, 0.7753], ["O", "2i", 0.4843, 0.6634, 0.1401], ["N", "2i", 0.0812, 0.3988, 0.3088], ["N", "2i", 0.2309, 0.4858, 0.2877], ["N", "2i", 0.4016, 0.0636, 0.2534], ["N", "2i", 0.477, 0.5634, 0.3317], ["S", "2i", 0.2526, 0.3938, 0.506]], "relaxed_in": "r²SCAN+rVV10", "before_relaxation": {"source": "a measured one from the Crystallography Open Database", "space_group": "P-1", "cell": {"a": 7.876, "b": 8.184, "c": 12.086, "alpha": 82.29, "beta": 74.77, "gamma": 84.47}, "sites": [["C", "2i", 0.0248, 0.395, 0.2109], ["C", "2i", 0.0438, 0.1489, 0.8553], ["C", "2i", 0.1384, 0.6908, 0.773], ["C", "2i", 0.2005, 0.2123, 0.8818], ["C", "2i", 0.2115, 0.6826, 0.8672], ["C", "2i", 0.2221, 0.7799, 0.6696], ["C", "2i", 0.3104, 0.9845, 0.3622], ["C", "2i", 0.3184, 0.49, 0.3667], ["C", "2i", 0.3294, 0.0756, 0.1535], ["C", "2i", 0.3619, 0.7597, 0.8599], ["C", "2i", 0.3746, 0.8583, 0.6607], ["C", "2i", 0.4491, 0.8494, 0.7553], ["C", "2i", 0.4533, 0.3509, 0.7741], ["H", "2i", 0.005, 0.426, 0.366], ["H", "2i", 0.0207, 0.7596, 0.1803], ["H", "2i", 0.0341, 0.8997, 0.073], ["H", "2i", 0.0844, 0.0646, 0.8021], ["H", "2i", 0.1558, 0.6222, 0.9381], ["H", "2i", 0.1615, 0.2917, 0.9399], ["H", "2i", 0.1742, 0.7871, 0.6045], ["H", "2i", 0.2065, 0.0456, 0.1789], ["H", "2i", 0.2067, 0.9363, 0.3527], ["H", "2i", 0.262, 0.543, 0.219], ["H", "2i", 0.2734, 0.06, 0.4219], ["H", "2i", 0.2726, 0.12, 0.9121], ["H", "2i", 0.3351, 0.1861, 0.1103], ["H", "2i", 0.3916, 0.8962, 0.3853], ["H", "2i", 0.3996, 0.9953, 0.1037], ["H", "2i", 0.4079, 0.7527, 0.9257], ["H", "2i", 0.4295, 0.9189, 0.5896], ["H", "2i", 0.466, 0.428, 0.622], ["O", "2i", 0.1155, 0.4455, 0.1162], ["O", "2i", 0.3024, 0.2938, 0.7724], ["O", "2i", 0.4814, 0.6658, 0.1437], ["N", "2i", 0.0781, 0.4079, 0.3084], ["N", "2i", 0.2296, 0.4931, 0.2882], ["N", "2i", 0.3989, 0.0754, 0.2533], ["N", "2i", 0.4741, 0.5685, 0.3327], ["S", "2i", 0.2511, 0.399, 0.5036]]}}, "measured": ["Measured at 100 K: a = 7.876 Å, b = 8.184 Å, c = 12.086 Å, α = 82.29°, β = 74.77° and γ = 84.47° (Bera et al., Acta Crystallographica E, 2010; COD 2225825). The relaxed volume is 4.5% smaller. In the measured cell, the relaxed fractional coordinates put every atom but H within 0.11 Å of its measured place, and every H within 0.25 Å. A measured place of H is often rough, above all where it was found with X-rays, which hardly see H and put it too near the atom that it is bonded to."], "notes_on_the_results": {"notes": ["DFT reaches this structure both by itself and after a learned potential has taken the relaxation's first steps. No distortion of lower symmetry was looked for, except any that an order of spins or orbitals brings, so the crystal may be unstable against one.", "The strongest bonds, judged by their lengths, form separate C₁₃H₁₈O₃N₄S groups, and the shortest contact between those is H–H at 2.05 Å. Between atoms other than H it is C–C at 3.22 Å.", "No moments survive from a start with parallel spins.", "The band gap is indirect, from the zone-boundary point k = (0.5, 0, 0.5) to a point near k = (0.52, 0.27, 0.39). At their nearest, the two edges' k-points lie 0.23 Å⁻¹ apart. The least direct gap lies at a point near k = (0.53, 0.12, 0.43). Here k is in the reciprocal axes of the conventional cell."]}, "run_times": {"relaxation_and_ground_state": ["The learned potential PET-MAD, first guess at the structure, which DFT may not use (78 atoms): 54 s on 4 vCPUs (AMD EPYC).", "r²SCAN+rVV10 single point, 2 runs (78 atoms, spin-polarised): 26 s (12 k-points) and 48 s (18 k-points) on 16 vCPUs (Intel Xeon).", "r²SCAN+rVV10 relaxation, 4 runs (78 atoms): from 26 s (18 k-points, 2 steps) to 72 s (12 k-points, 14 steps) on 16 vCPUs (Intel Xeon), summing to 3.2 min.", "r²SCAN+rVV10 single point with band energies, 3 runs (78 atoms, 18 k-points): from 26 s (bands at 30 k-points) to 82 s (bands at 87 k-points) on 16 vCPUs, summing to 2.8 min.", "Together these used 2.0 vCPU-hours."]}}